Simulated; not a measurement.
{"material": "amorphous Si₅₀Se₅₀", "nominal_atomic_percent": {"Se": 50.0, "Si": 50.0}, "how_its_cells_were_made": "A learned potential (a NEP) cooled 6 melts of about 100 atoms (starting temperature 1200 K) at 0.7 K/ps, under 0.3 GPa, and another, PET-MAD, annealed them. VASP, in r²SCAN+rVV10 without spin, then relaxed each glass's atoms and volume at 0 K. The melts were cooled under a load, which was chosen to bring six trial glasses near their measured densities. So fast a quench leaves more disorder than a real glass has, and the composition may really crystallise or unmix.", "cell": "Number 6 of 6. One cell's values scatter about the glass's.", "atoms_in_the_cell": {"Se": 50, "Si": 50}, "structure": {"method": "A learned potential's quench, last relaxed in r²SCAN+rVV10 by our DFT code.", "cubic_cell_side_angstrom": 14.255, "positions_angstrom": {"Se": [[12.96, 12.19, 8.3], [0.62, 2.04, 4.16], [11.59, 5.45, 0.12], [0.51, 8.96, 6.08], [10.99, 11.63, 1.02], [8.63, 5.48, 4.57], [5.65, 2.67, 4.13], [3.93, 2.72, 11.77], [9.24, 9.26, 5.11], [11.19, 12.13, 11.48], [10.51, 13.15, 5.38], [8.12, 1.98, 11.49], [12.0, 4.44, 3.56], [8.59, 9.96, 12.91], [3.93, 5.82, 9.26], [7.24, 5.22, 1.14], [0.55, 11.07, 0.19], [1.42, 5.47, 1.73], [6.84, 12.3, 5.6], [1.85, 13.59, 6.85], [11.47, 8.4, 8.14], [3.96, 2.2, 8.11], [10.04, 5.64, 10.86], [3.37, 6.48, 13.01], [3.85, 10.16, 4.91], [11.0, 1.26, 8.3], [8.16, 2.52, 6.53], [11.13, 4.77, 7.23], [6.19, 10.95, 1.99], [4.39, 13.7, 3.75], [7.97, 13.13, 13.44], [4.62, 13.36, 13.72], [8.21, 14.2, 3.17], [0.28, 0.46, 11.88], [3.37, 4.93, 4.64], [12.05, 8.48, 12.11], [0.34, 5.24, 8.35], [1.46, 12.4, 3.53], [9.41, 8.15, 1.89], [7.58, 6.02, 8.42], [0.31, 4.4, 12.04], [6.15, 8.37, 10.72], [9.11, 11.46, 8.29], [14.21, 2.32, 0.79], [3.24, 1.82, 0.96], [4.23, 9.93, 13.32], [6.25, 9.31, 7.43], [13.24, 8.08, 2.96], [6.12, 7.76, 3.75], [11.54, 2.18, 12.38]], "Si": [[9.7, 9.35, 9.28], [4.4, 7.53, 2.22], [1.02, 7.9, 4.08], [13.84, 13.87, 6.9], [7.84, 6.67, 2.77], [11.22, 9.61, 6.18], [7.81, 3.33, 4.42], [11.09, 0.71, 14.19], [13.54, 11.68, 3.64], [10.24, 3.76, 13.71], [4.58, 4.46, 13.12], [2.83, 9.1, 3.07], [1.0, 3.69, 9.93], [7.86, 10.49, 6.45], [4.78, 7.88, 14.2], [2.22, 11.05, 1.8], [3.67, 5.29, 2.35], [13.9, 4.06, 4.79], [12.97, 0.44, 1.31], [8.63, 4.18, 12.06], [13.26, 3.89, 7.07], [13.88, 2.39, 12.82], [4.32, 11.57, 0.74], [6.87, 6.87, 13.74], [11.14, 11.75, 7.03], [5.45, 1.25, 0.66], [10.44, 2.68, 6.61], [7.58, 1.18, 13.66], [1.79, 1.41, 7.9], [9.36, 2.07, 0.76], [12.88, 1.05, 3.6], [12.76, 13.42, 4.9], [13.2, 12.26, 1.39], [13.07, 9.58, 4.68], [8.9, 7.92, 13.91], [13.32, 1.68, 7.93], [3.34, 3.67, 9.77], [9.18, 2.03, 3.07], [6.01, 6.15, 10.11], [11.15, 2.43, 4.31], [4.75, 3.58, 1.03], [10.63, 6.79, 12.76], [7.58, 8.23, 8.95], [6.08, 0.77, 2.86], [0.47, 1.43, 9.75], [6.57, 5.21, 12.17], [1.27, 5.59, 4.03], [5.33, 11.63, 3.98], [10.27, 12.9, 13.48], [10.39, 9.97, 11.51]]}}, "density": {"method": "The volume that VASP's r²SCAN+rVV10 gave after the learned potential's quench.", "known_error": "It was about 4% under the measured density in 32 chalcogenide glasses and films.", "g_per_cm3": 3.07}, "thermal_conductivity": {"method": "Calculated by the harmonic theory of Allen and Feldman, in r²SCAN+rVV10 without spin, by our plane-wave PAW DFT code. That relaxed the cell's atoms again at its volume, to 0.003 eV/Å, and found its force constants by perturbation theory, at 300 eV and Γ. They were interpolated to 4×4×4 wavevectors, with the long-ranged forces of the Born charges. A mode's diffusivity sums its couplings to the others by the heat flux, and we gave that sum's delta function a Gaussian's standard deviation of 0.62 meV, which is four spacings of the lower half of the modes. The modes have Bose–Einstein statistics, and the structure is frozen at every temperature. Anharmonicity, the long free paths of sound waves, any electrons' heat and a film's interfaces are left out.", "known_error": "It usually reads low, and it failed its check on changes. For about 35 chalcogenide glasses and films at room temperature, it gave a median of about 0.75 of the measured value, and 0.6 to 1.15 for eight in ten. Most bulk selenides read about 0.7, as did Ge₂Sb₂Te₅, the best-measured film, while one laboratory's films and two Te-rich glasses mostly read high. It followed the changes among bulk Ge–Ga–Se glasses, but among like tellurides it did worse than assuming none. Other temperatures are unchecked, and many such glasses soften or crystallise below 600 K.", "at_300_k_w_per_m_k": 0.195, "along_x_y_and_z_at_300_k_w_per_m_k": [0.197, 0.225, 0.162], "by_temperature_w_per_m_k": {"100 K": 0.15, "150 K": 0.171, "200 K": 0.183, "250 K": 0.19, "300 K": 0.195, "400 K": 0.2, "500 K": 0.203, "600 K": 0.204}}, "dielectric_response": {"method": "Perturbation theory in r²SCAN+rVV10 by our DFT code, on one shifted k-point, with the ions' part from the harmonic modes at Γ. One soft mode can dominate that part in a cell.", "known_error": "These weren't checked against measurements, and defect levels in a quenched cell's gap can inflate them. In 99 chalcogenide cells the electronic constant was a median 6% above that of a method in VASP, and the static one 9%.", "electronic_dielectric_constant": 6.07, "static_dielectric_constant": 7.99, "mean_born_charges_e": {"Se": -1.33, "Si": 1.33}}, "run_times": ["r²SCAN+rVV10 relaxation, perturbation theory with a field and Allen–Feldman sums in our DFT code (100 atoms): 840 s on 16 vCPUs (AMD EPYC)."]}